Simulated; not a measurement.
{"formula": "Au4SiSb", "space_group": "P-1", "property": "relaxed structure and formation energy", "method": {"name": "r²SCAN", "program": "dft", "known_error": "On alloys and other crystals with few anions or none in our tests, it missed measured formation enthalpies by 0.05 eV per atom and volumes by 1.5% on average. Its competing phases and elements may have used any of our builds. Put on one zero, their energies agreed within 0.13 meV per atom in nine of ten, but about one magnetic run in fifty ended in another state."}, "notes": ["DFT took every step of the relaxation. No distortion of lower symmetry was looked for, except any that an order of spins or orbitals brings, so the crystal may be unstable against one.", "The values with spin–orbit coupling rest on a further run, with no atom moved. All the others leave it out.", "The hull is built from a list of measured and predicted phases of these elements, in the same method. Most of those were relaxed by a learned potential and then loosely by DFT, which in a few left the potential's cell as it was.", "In our tests the cohesive energies of 22 transition metals missed by 0.4 eV per atom on average, and a compound carries its elements' errors in proportion.", "The states at the Fermi level are averaged over about 0.1 eV.", "A label such as Au1 counts that element's sites, in the structure's order.", "The formation energy is relative to fcc Au, diamond Si and rhombohedral Sb.", "Our list of phases has no other structure of this formula, so none was compared."], "caution": "Some of these results are doubtful; see the notes after them.", "structure": {"cell": {"a": 4.73, "b": 6.907, "c": 8.096, "alpha": 99.2, "beta": 89.99, "gamma": 69.69}, "sites": [["Au", "2i", 0.0223, 0.34, 0.1], ["Au", "2i", -0.1497, 0.8913, 0.3991], ["Au", "2i", 0.3489, 0.9105, 0.8772], ["Au", "2i", 0.302, 0.4009, 0.4312], ["Si", "2i", -0.1347, 0.2537, 0.3641], ["Sb", "2i", 0.4531, 0.2803, 0.8361]], "relaxed_in": "r²SCAN", "before_relaxation": {"source": "a calculated one from the Alexandria database", "space_group": "P-1", "cell": {"a": 4.231, "b": 6.94, "c": 9.293, "alpha": 86.52, "beta": 77.17, "gamma": 73.56}, "sites": [["Au", "2i", 0.0709, 0.3033, 0.0497], ["Au", "2i", 0.1467, 0.7822, 0.4356], ["Au", "2i", 0.3507, 0.9707, 0.8617], ["Au", "2i", 0.3981, 0.3482, 0.3525], ["Si", "2i", 0.0346, 0.1122, 0.2943], ["Sb", "2i", 0.1918, 0.3722, 0.7397]]}}, "values": {"formation_energy_eV_per_atom": -0.005, "energy_above_hull_meV_per_atom": 24, "cohesive_energy_eV_per_atom": 3.49, "band_gap_eV": 0.0, "states_at_fermi_level_per_eV_per_atom": 0.27, "unenhanced_sommerfeld_coefficient_mJ_per_K2_per_mol_of_atoms": 0.64, "density_g_per_cm3": 12.74, "volume_Å3_per_atom": 20.37, "magnetic_order": "none", "formation_energy_with_spin_orbit_eV_per_atom": -0.013, "band_gap_with_spin_orbit_eV": 0.0, "states_at_fermi_level_with_spin_orbit_per_eV_per_atom": 0.28, "dimensions_of_bonding": 3, "is_polar": false, "nearest_neighbours_Å": {"Au–Si": 2.48, "Au–Sb": 2.75}, "neighbours": {"Au1": "1 Si at 2.49 Å, 3 Sb (1 at 2.77, 1 at 2.83 and 1 at 3.53 Å) and 5 Au at 2.88 to 3.09 Å", "Au2": "2 Si at 2.48 and 2.59 Å, 2 Sb at 2.75 and 3.53 Å and 3 Au (1 at 2.76, 1 at 2.80 and 1 at 2.89 Å) [2 more Au at 3.37 to 3.42 Å]", "Au3": "1 Si at 2.49 Å, 6 Au at 2.80 to 3.09 Å and 2 Sb at 2.83 and 2.85 Å", "Au4": "3 Si (1 at 2.52, 1 at 2.55 and 1 at 2.62 Å), 6 Au at 2.81 to 3.37 Å and 1 Sb at 3.52 Å", "Si": "7 Au at 2.48 to 2.62 Å", "Sb": "8 Au (5 at 2.75 to 2.85 and 3 at 3.52 to 3.53 Å)"}, "shortest_distances_of_other_pairs_Å": {"Si–Sb": 3.68, "Sb–Sb": 3.85}, "lowest_mixture_of_other_formulas": [{"formula": "Au4Si", "space_group": "I-42m", "share_of_atoms": 0.729, "formation_energy_eV_per_atom": -0.019, "structure_is_from": "OQMD"}, {"formula": "AuSb2", "space_group": "Pa-3", "share_of_atoms": 0.25, "formation_energy_eV_per_atom": -0.059, "structure_is_from": "the Materials Project"}, {"formula": "Si", "share_of_atoms": 0.021}], "energy_above_that_mixture_meV_per_atom": 24}, "notes_on_the_results": {"notes": ["The crystal's relaxation moved far from the starting structure.", "Started from a learned potential's guess instead, DFT relaxes the crystal into another form, which isn't clearly lower.", "No lower state came from starting with parallel or opposed spins.", "Its electrons could fill whole bands, but these overlap the next by at least 1.48 eV."]}, "run_times": {"relaxation_and_ground_state": ["The learned potential PET-MAD, first guess at the structure, which DFT may not use (12 atoms): 18 s on 4 vCPUs (AMD EPYC).", "r²SCAN single point, 2 runs (12 atoms, spin-polarised): 13 s (40 k-points) and 30 s (48 k-points) on 4 vCPUs.", "r²SCAN single point, 16 runs: from 7 s (12 atoms, 140 k-points, light settings) to 38 s (24 atoms, 80 k-points, spin-polarised, light settings) on 16 vCPUs (AMD EPYC), summing to 4.6 min.", "r²SCAN relaxation, 7 runs (12 atoms): from 12 s (72 k-points, 5 steps) to 40 s (180 k-points, 7 steps) on 16 vCPUs (AMD EPYC), summing to 3.6 min.", "r²SCAN single point with band energies (12 atoms, 210 k-points, bands at 482 k-points): 27 s on 16 vCPUs (AMD EPYC).", "r²SCAN single point with density of states (12 atoms, 90 k-points, 720-point k-mesh for the density of states): 16 s on 16 vCPUs (AMD EPYC).", "r²SCAN+SOC single point with density of states (12 atoms, 90 k-points, 720-point k-mesh for the density of states): 83 s on 16 vCPUs (AMD EPYC).", "Together these used 2.8 vCPU-hours."]}}